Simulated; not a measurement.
{"formula": "Sc3Zn3Al", "space_group": "Imm2", "property": "electric field gradients and quadrupole couplings", "method": {"name": "r²SCAN", "program": "dft", "known_error": "In our tests on 74 crystals, none a known magnet or with a U, 83 quadrupole couplings lay typically 10% from the measured ones, but small ones can be far off, and in four salts with nearly degenerate d orbitals Fe's Mössbauer splittings were mostly 1.6 to 3 times too large."}, "notes": ["The gradients are for atoms at rest. Vzz is the tensor's principal value of largest size. A coupling is the size of eQVzz/h, for the isotope's tabulated quadrupole moment Q (Stone, IAEA, INDC(NDS)-0833, 2021). A site's number counts its element's sites in the structure's order.", "The gradients are those of the magnetic state, whose order, uneven filling of the orbitals or slight distortion can give a site a gradient or an asymmetry that the structure's symmetry forbids. Where it makes a site's atoms differ, the largest is given. An NQR line leaves out the hyperfine field of that order, which would split it."], "caution": "Some of these results are doubtful; see the notes after them.", "values": {"sites": {"Sc1": {"Vzz_1e21_V_per_m2": -1.81, "asymmetry": 0.37, "isotope": "45Sc", "quadrupole_coupling_size_MHz": 9.61, "highest_NQR_line_MHz": 2.03}, "Sc2": {"Vzz_1e21_V_per_m2": 1.37, "asymmetry": 0.81, "isotope": "45Sc", "quadrupole_coupling_size_MHz": 7.31, "highest_NQR_line_MHz": 1.46}, "Sc3": {"Vzz_1e21_V_per_m2": -2.57, "asymmetry": 0.4, "isotope": "45Sc", "quadrupole_coupling_size_MHz": 13.6, "highest_NQR_line_MHz": 2.88}, "Zn1": {"Vzz_1e21_V_per_m2": 7.46, "asymmetry": 0.28, "isotope": "67Zn", "quadrupole_coupling_size_MHz": 22.0, "highest_NQR_line_MHz": 6.5}, "Zn2": {"Vzz_1e21_V_per_m2": 6.53, "asymmetry": 0.2, "isotope": "67Zn", "quadrupole_coupling_size_MHz": 19.3, "highest_NQR_line_MHz": 5.74}, "Zn3": {"Vzz_1e21_V_per_m2": 6.68, "asymmetry": 0.06, "isotope": "67Zn", "quadrupole_coupling_size_MHz": 19.7, "highest_NQR_line_MHz": 5.9}, "Al": {"Vzz_1e21_V_per_m2": 2.41, "asymmetry": 0.2, "Vzz_axis": "along a", "isotope": "27Al", "quadrupole_coupling_size_MHz": 8.54, "highest_NQR_line_MHz": 2.54}}}, "structure": {"cell": {"a": 3.289, "b": 4.287, "c": 18.419}, "sites": [["Sc", "2a", 0, 0, 0], ["Sc", "2a", 0, 0, 0.3952], ["Sc", "2b", 0, 0.5, 0.1931], ["Zn", "2a", 0, 0, 0.5539], ["Zn", "2a", 0, 0, 0.8384], ["Zn", "2b", 0, 0.5, 0.6272], ["Al", "2b", 0, 0.5, 0.7632]], "relaxed_in": "r²SCAN", "starting_structure": "a calculated one from the Alexandria database"}, "ground_state": {"method": "r²SCAN", "program": "dft", "energy_above_hull_meV_per_atom": 50, "magnetic_order": "ferromagnetic", "kind_of_order_is_decided_in_this_method": false}, "notes_on_the_results": {"notes": ["By Löwdin's projections, Al's p orbital along the axis of Vzz holds 0.86 electrons, and the two across it 1.11 each on average. These counts move charge from anions to cations, so they compare only between sites with like neighbours, and to about 0.03 electron. In our tests such counts followed large changes of a gradient, but not always those of about 10%.", "At Sc1, Sc2, Sc3, Zn1, Zn2 and Zn3, a coarser mesh of k-points may change the gradient by up to a quarter, or by 0.04 × 10²¹ V/m² where it is small.", "Where the asymmetry is near 1, Vzz's sign and axis say little.", "The remaining notes are on the crystal's structure and ground state.", "The magnetic order is undecided, since the lowest states are too close to rank with confidence. DFT often gives a metal weak moments that the real one lacks, so this one's may not be real."]}, "run_times": {"this_property": ["r²SCAN single point with electric field gradients, 2 runs (7 atoms, spin-polarised): 62 s (1,620 k-points) and 94 s (3,125 k-points) on 16 vCPUs (AMD EPYC).", "r²SCAN single point (7 atoms, 720 k-points, spin-polarised): 54 s on 16 vCPUs (AMD EPYC).", "Together these used 56 vCPU-minutes."]}}